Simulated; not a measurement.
{"material": "amorphous Mg₂Ta₂O₇ on GaN", "family": "amorphous insulators on GaN and silicon carbide", "design": {"channel": "GaN", "host": "Mg", "guest": "Ta", "share": 0.5, "nitrogen": 0}, "what": "one periodic stack of amorphous Mg₂Ta₂O₇ and GaN(0001), with two interfaces", "formula": "Ga120Mg20Ta20H18N120O79", "method": "Quenched from the melt with the learned potential PET-MAD, and partly relaxed in r²SCAN with the channel's inner planes held. The barriers use this stack's line-up, HSE06 edges for the channel, and dielectric-dependent PBE0 edges for the vibrating glass. The channel is two mirrored halves, whose backs are capped with hydrogen and face each other across a gap.", "check_against_measurements": {"summary": "Barriers for holes were compared with 18 photoemission values from three groups, mostly of simple oxides on GaN. A change of insulator within one group's values was 0.63 eV off, against 1.03 eV for predicting no change, but among the metal oxides alone it was hardly better than predicting no change. Barriers for electrons failed the same check (1.6 eV off, no better than no change), and oxynitrides, the interface's own dipole and the other properties are unchecked.", "properties": {"barrier for holes": {"bar": "missed, with an error in a change of 0.63 eV, where 0.5 was allowed and predicting no change gives 1.03", "least_change_taken_as_resolved": "0.65 eV"}}, "failed": {"barrier for electrons": "an error in a change of 1.63 eV, against a bar of 0.50 and 1.60 for predicting no change"}}, "known_limit": "Against 12 measured cases on GaN and SiC, ten of this method's conduction edges were within about 0.8 eV, as often high as low. MgO's was about 3 eV too low, and that of an oxide of Al and Ti 1.5 eV too high. So a change in the barrier for electrons between insulators was no better than predicting none.", "caveats": ["By our own rule, a cell is partly crystallised if its cations' strongest Bragg peak is over half a perfect crystal's. Glassy ones have 0.15 to 0.4 of it, and some lie between.", "The hybrid's gaps of these glasses can miss those of real films by about 2 eV either way. Silica's is 9.9 eV against a measured 8.9 (Afanas'ev and Stesmans, 2000), and MgO's barriers on GaN are 2.3 eV for holes and 0.1 for electrons, against a measured 1.2 and 2.8 (Supardan and colleagues, 2019)."], "against_photoemission": "This very pair wasn't compared. In the check's MgO on GaN, the insulator's conduction edge over the channel's valence edge is 2.91 eV below one group's measured value, and the barrier for holes is 1.12 eV above one group's measured value. In the check's Ta₂O₅ on GaN, the insulator's conduction edge over the channel's valence edge is 0.78 eV above one group's measured value, and the barrier for holes is 0.44 eV above one group's measured value. This design may miss by another amount.", "quench_ps": 13.8, "partly_crystallised": false, "strongest_bragg_peak_of_the_cations": 0.255, "barriers_ev": {"electrons": 1.587, "holes": 1.552}, "r2scan_gap_at_one_k_point_ev": 2.349, "largest_force_left_ev_angstrom": 0.088, "structure_from_learned_potential": {"lattice_angstrom": [[9.567, 5.524, 0.0], [-9.567, 5.524, 0.0], [0.0, 0.0, 46.067]], "sites_fractional": [["Ga", 0.0017, 0.4978, 0.6082], ["Ga", 0.165, 0.8307, 0.609], ["Ga", 0.9929, 0.9915, 0.6129], ["Ga", 0.1686, 0.333, 0.6072], ["Ga", 0.3335, 0.6679, 0.6079], ["Ga", 0.3316, 0.1631, 0.6019], ["Ga", 0.499, 0.5022, 0.6134], ["Ga", 0.6651, 0.8314, 0.6096], ["Ga", 0.5052, 0.0027, 0.6094], ["Ga", 0.672, 0.3335, 0.6103], ["Ga", 0.8362, 0.663, 0.611], ["Ga", 0.8342, 0.1672, 0.6066], ["N", 0.1664, 0.6651, 0.5946], ["N", 0.336, 0.9986, 0.5947], ["N", 0.1617, 0.1594, 0.5956], ["N", 0.3366, 0.5011, 0.5952], ["N", 0.5013, 0.8355, 0.5948], ["N", 0.5008, 0.3343, 0.5976], ["N", 0.6675, 0.6629, 0.597], ["N", 0.8327, 0.9978, 0.5957], ["N", 0.6662, 0.1685, 0.5942], ["N", 0.8335, 0.4975, 0.5949], ["N", 0.9981, 0.8311, 0.5955], ["N", 0.0029, 0.3323, 0.5942], ["Ga", 0.1666, 0.6664, 0.5525], ["Ga", 0.3338, 0.9978, 0.5519], ["Ga", 0.1635, 0.1646, 0.5523], ["Ga", 0.3349, 0.5008, 0.5529], ["Ga", 0.5008, 0.834, 0.5527], ["Ga", 0.5025, 0.3361, 0.553], ["Ga", 0.6672, 0.666, 0.5539], ["Ga", 0.8334, 0.9989, 0.5532], ["Ga", 0.6661, 0.167, 0.5524], ["Ga", 0.8335, 0.5003, 0.5529], ["Ga", 0.9991, 0.833, 0.5534], ["Ga", 0.0002, 0.3337, 0.5521], ["N", 0.0, 0.5, 0.5388], ["N", 0.1667, 0.8333, 0.5388], ["N", 0.0, 0.0, 0.5388], ["N", 0.1667, 0.3333, 0.5388], ["N", 0.3333, 0.6667, 0.5388], ["N", 0.3333, 0.1667, 0.5388], ["N", 0.5, 0.5, 0.5388], ["N", 0.6667, 0.8333, 0.5388], ["N", 0.5, 0.0, 0.5388], ["N", 0.6667, 0.3333, 0.5388], ["N", 0.8333, 0.6667, 0.5388], ["N", 0.8333, 0.1667, 0.5388], ["Ga", 0.0, 0.5, 0.4963], ["Ga", 0.1667, 0.8333, 0.4963], ["Ga", 0.0, 0.0, 0.4963], ["Ga", 0.1667, 0.3333, 0.4963], ["Ga", 0.3333, 0.6667, 0.4963], ["Ga", 0.3333, 0.1667, 0.4963], ["Ga", 0.5, 0.5, 0.4963], ["Ga", 0.6667, 0.8333, 0.4963], ["Ga", 0.5, 0.0, 0.4963], ["Ga", 0.6667, 0.3333, 0.4963], ["Ga", 0.8333, 0.6667, 0.4963], ["Ga", 0.8333, 0.1667, 0.4963], ["N", 0.1667, 0.6667, 0.4824], ["N", 0.3333, 1.0, 0.4824], ["N", 0.1667, 0.1667, 0.4824], ["N", 0.3333, 0.5, 0.4824], ["N", 0.5, 0.8333, 0.4824], ["N", 0.5, 0.3333, 0.4824], ["N", 0.6667, 0.6667, 0.4824], ["N", 0.8333, 1.0, 0.4824], ["N", 0.6667, 0.1667, 0.4824], ["N", 0.8333, 0.5, 0.4824], ["N", 0.0, 0.8333, 0.4824], ["N", 1.0, 0.3333, 0.4824], ["Ga", 0.1667, 0.6667, 0.4399], ["Ga", 0.3333, 1.0, 0.4399], ["Ga", 0.1667, 0.1667, 0.4399], ["Ga", 0.3333, 0.5, 0.4399], ["Ga", 0.5, 0.8333, 0.4399], ["Ga", 0.5, 0.3333, 0.4399], ["Ga", 0.6667, 0.6667, 0.4399], ["Ga", 0.8333, 1.0, 0.4399], ["Ga", 0.6667, 0.1667, 0.4399], ["Ga", 0.8333, 0.5, 0.4399], ["Ga", 0.0, 0.8333, 0.4399], ["Ga", 1.0, 0.3333, 0.4399], ["N", 0.0, 0.5, 0.426], ["N", 0.1667, 0.8333, 0.426], ["N", 0.0, 0.0, 0.426], ["N", 0.1667, 0.3333, 0.426], ["N", 0.3333, 0.6667, 0.426], ["N", 0.3333, 0.1667, 0.426], ["N", 0.5, 0.5, 0.426], ["N", 0.6667, 0.8333, 0.426], ["N", 0.5, 0.0, 0.426], ["N", 0.6667, 0.3333, 0.426], ["N", 0.8333, 0.6667, 0.426], ["N", 0.8333, 0.1667, 0.426], ["Ga", 0.0, 0.5, 0.3835], ["Ga", 0.1667, 0.8333, 0.3835], ["Ga", 0.0, 0.0, 0.3835], ["Ga", 0.1667, 0.3333, 0.3835], ["Ga", 0.3333, 0.6667, 0.3835], ["Ga", 0.3333, 0.1667, 0.3835], ["Ga", 0.5, 0.5, 0.3835], ["Ga", 0.6667, 0.8333, 0.3835], ["Ga", 0.5, 0.0, 0.3835], ["Ga", 0.6667, 0.3333, 0.3835], ["Ga", 0.8333, 0.6667, 0.3835], ["Ga", 0.8333, 0.1667, 0.3835], ["N", 0.1667, 0.6667, 0.3697], ["N", 0.3333, 1.0, 0.3697], ["N", 0.1667, 0.1667, 0.3697], ["N", 0.3333, 0.5, 0.3697], ["N", 0.5, 0.8333, 0.3697], ["N", 0.5, 0.3333, 0.3697], ["N", 0.6667, 0.6667, 0.3697], ["N", 0.8333, 1.0, 0.3697], ["N", 0.6667, 0.1667, 0.3697], ["N", 0.8333, 0.5, 0.3697], ["N", 0.0, 0.8333, 0.3697], ["N", 1.0, 0.3333, 0.3697], ["H", 0.3333, 1.0, 0.3475], ["H", 0.1667, 0.1667, 0.3475], ["H", 0.3333, 0.5, 0.3475], ["H", 0.5, 0.8333, 0.3475], ["H", 0.6667, 0.6667, 0.3475], ["H", 0.6667, 0.1667, 0.3475], ["H", 0.8333, 0.5, 0.3475], ["H", 0.0, 0.8333, 0.3475], ["H", 1.0, 0.3333, 0.3475], ["Ga", 0.0026, 0.5039, 0.9972], ["Ga", 0.1669, 0.8371, 0.0011], ["Ga", 0.9992, 0.0026, 0.0004], ["Ga", 0.1689, 0.3341, 0.9993], ["Ga", 0.3343, 0.669, 0.9997], ["Ga", 0.3322, 0.1701, 0.0012], ["Ga", 0.4988, 0.5036, 0.0023], ["Ga", 0.6696, 0.8393, 0.0007], ["Ga", 0.5003, 0.0047, 0.0003], ["Ga", 0.6677, 0.3373, 0.9994], ["Ga", 0.8344, 0.6693, 0.9984], ["Ga", 0.8341, 0.1723, 0.9993], ["N", 0.1686, 0.6694, 0.0135], ["N", 0.3342, 0.0042, 0.0146], ["N", 0.1648, 0.1681, 0.0145], ["N", 0.3306, 0.5021, 0.0141], ["N", 0.4997, 0.8357, 0.0135], ["N", 0.4994, 0.3361, 0.0143], ["N", 0.6685, 0.6715, 0.0139], ["N", 0.8355, 0.0065, 0.0142], ["N", 0.668, 0.1701, 0.0138], ["N", 0.8369, 0.504, 0.0131], ["N", 0.9984, 0.8361, 0.0139], ["N", 0.0024, 0.3368, 0.0128], ["Ga", 0.1665, 0.6663, 0.0559], ["Ga", 0.3335, 0.0004, 0.0566], ["Ga", 0.1662, 0.1669, 0.0565], ["Ga", 0.3324, 0.5001, 0.0565], ["Ga", 0.4997, 0.8335, 0.0561], ["Ga", 0.5003, 0.3333, 0.0565], ["Ga", 0.668, 0.6678, 0.0563], ["Ga", 0.8341, 0.0014, 0.0564], ["Ga", 0.6672, 0.1673, 0.0561], ["Ga", 0.8345, 0.5008, 0.0555], ["Ga", 0.9994, 0.8334, 0.0562], ["Ga", 0.0004, 0.3342, 0.0555], ["N", 0.0, 0.5, 0.0703], ["N", 0.1667, 0.8333, 0.0703], ["N", 0.0, 0.0, 0.0703], ["N", 0.1667, 0.3333, 0.0703], ["N", 0.3333, 0.6667, 0.0703], ["N", 0.3333, 0.1667, 0.0703], ["N", 0.5, 0.5, 0.0703], ["N", 0.6667, 0.8333, 0.0703], ["N", 0.5, 0.0, 0.0703], ["N", 0.6667, 0.3333, 0.0703], ["N", 0.8333, 0.6667, 0.0703], ["N", 0.8333, 0.1667, 0.0703], ["Ga", 0.0, 0.5, 0.1128], ["Ga", 0.1667, 0.8333, 0.1128], ["Ga", 0.0, 0.0, 0.1128], ["Ga", 0.1667, 0.3333, 0.1128], ["Ga", 0.3333, 0.6667, 0.1128], ["Ga", 0.3333, 0.1667, 0.1128], ["Ga", 0.5, 0.5, 0.1128], ["Ga", 0.6667, 0.8333, 0.1128], ["Ga", 0.5, 0.0, 0.1128], ["Ga", 0.6667, 0.3333, 0.1128], ["Ga", 0.8333, 0.6667, 0.1128], ["Ga", 0.8333, 0.1667, 0.1128], ["N", 0.1667, 0.6667, 0.1267], ["N", 0.3333, 1.0, 0.1267], ["N", 0.1667, 0.1667, 0.1267], ["N", 0.3333, 0.5, 0.1267], ["N", 0.5, 0.8333, 0.1267], ["N", 0.5, 0.3333, 0.1267], ["N", 0.6667, 0.6667, 0.1267], ["N", 0.8333, 1.0, 0.1267], ["N", 0.6667, 0.1667, 0.1267], ["N", 0.8333, 0.5, 0.1267], ["N", 0.0, 0.8333, 0.1267], ["N", 1.0, 0.3333, 0.1267], ["Ga", 0.1667, 0.6667, 0.1691], ["Ga", 0.3333, 1.0, 0.1691], ["Ga", 0.1667, 0.1667, 0.1691], ["Ga", 0.3333, 0.5, 0.1691], ["Ga", 0.5, 0.8333, 0.1691], ["Ga", 0.5, 0.3333, 0.1691], ["Ga", 0.6667, 0.6667, 0.1691], ["Ga", 0.8333, 1.0, 0.1691], ["Ga", 0.6667, 0.1667, 0.1691], ["Ga", 0.8333, 0.5, 0.1691], ["Ga", 0.0, 0.8333, 0.1691], ["Ga", 1.0, 0.3333, 0.1691], ["N", 0.0, 0.5, 0.183], ["N", 0.1667, 0.8333, 0.183], ["N", 0.0, 0.0, 0.183], ["N", 0.1667, 0.3333, 0.183], ["N", 0.3333, 0.6667, 0.183], ["N", 0.3333, 0.1667, 0.183], ["N", 0.5, 0.5, 0.183], ["N", 0.6667, 0.8333, 0.183], ["N", 0.5, 0.0, 0.183], ["N", 0.6667, 0.3333, 0.183], ["N", 0.8333, 0.6667, 0.183], ["N", 0.8333, 0.1667, 0.183], ["Ga", 0.0, 0.5, 0.2255], ["Ga", 0.1667, 0.8333, 0.2255], ["Ga", 0.0, 0.0, 0.2255], ["Ga", 0.1667, 0.3333, 0.2255], ["Ga", 0.3333, 0.6667, 0.2255], ["Ga", 0.3333, 0.1667, 0.2255], ["Ga", 0.5, 0.5, 0.2255], ["Ga", 0.6667, 0.8333, 0.2255], ["Ga", 0.5, 0.0, 0.2255], ["Ga", 0.6667, 0.3333, 0.2255], ["Ga", 0.8333, 0.6667, 0.2255], ["Ga", 0.8333, 0.1667, 0.2255], ["N", 0.1667, 0.6667, 0.2394], ["N", 0.3333, 1.0, 0.2394], ["N", 0.1667, 0.1667, 0.2394], ["N", 0.3333, 0.5, 0.2394], ["N", 0.5, 0.8333, 0.2394], ["N", 0.5, 0.3333, 0.2394], ["N", 0.6667, 0.6667, 0.2394], ["N", 0.8333, 1.0, 0.2394], ["N", 0.6667, 0.1667, 0.2394], ["N", 0.8333, 0.5, 0.2394], ["N", 0.0, 0.8333, 0.2394], ["N", 1.0, 0.3333, 0.2394], ["H", 0.3333, 1.0, 0.2615], ["H", 0.1667, 0.1667, 0.2615], ["H", 0.3333, 0.5, 0.2615], ["H", 0.5, 0.8333, 0.2615], ["H", 0.6667, 0.6667, 0.2615], ["H", 0.6667, 0.1667, 0.2615], ["H", 0.8333, 0.5, 0.2615], ["H", 0.0, 0.8333, 0.2615], ["H", 1.0, 0.3333, 0.2615], ["O", 0.515, 0.0225, 0.6499], ["Ta", 0.4841, 0.6916, 0.675], ["O", 0.2993, 0.2574, 0.904], ["O", 0.4284, 0.5823, 0.8159], ["O", 0.1877, 0.8348, 0.7618], ["O", 0.4673, 0.7521, 0.8617], ["O", 0.2174, 0.7378, 0.8596], ["O", 0.6828, 0.339, 0.6514], ["O", 0.1793, 0.8476, 0.6475], ["O", 0.8689, 0.6418, 0.7507], ["O", 0.2875, 0.7275, 0.8046], ["O", 0.0916, 0.1697, 0.8614], ["O", 0.0319, 0.1932, 0.8033], ["Mg", 0.1011, 0.3441, 0.8774], ["O", 0.4637, 0.0352, 0.8002], ["Ta", 0.1991, 0.8614, 0.8821], ["O", 0.6662, 0.335, 0.7796], ["O", 0.1855, 0.3253, 0.6463], ["Mg", 0.8636, 0.7257, 0.8415], ["O", 0.2733, 0.3943, 0.7696], ["O", 0.3463, 0.6713, 0.9575], ["Ta", 0.3975, 0.5534, 0.9313], ["O", 0.8866, 0.5653, 0.8569], ["O", 0.4934, 0.0146, 0.9604], ["Ta", 0.2385, 0.3457, 0.6842], ["Ta", 0.6499, 0.8177, 0.8787], ["Mg", 0.4406, 0.6007, 0.7705], ["O", 0.2863, 0.0325, 0.8579], ["O", 0.4877, 0.5, 0.6538], ["O", 0.6857, 0.8873, 0.9617], ["O", 0.0112, 0.6427, 0.6979], ["Mg", 0.5606, 0.5305, 0.8326], ["Mg", 0.1723, 0.6872, 0.9407], ["O", 0.4514, 0.819, 0.6954], ["Mg", 0.5414, 0.3661, 0.676], ["O", 0.0336, 0.5089, 0.958], ["O", 0.8321, 0.3224, 0.6981], ["Ta", 0.911, 0.2356, 0.731], ["O", 0.2774, 0.1485, 0.7493], ["Mg", 0.8062, 0.913, 0.6783], ["O", 0.6459, 0.7448, 0.7019], ["Ta", 0.3585, 0.8747, 0.7752], ["O", 0.9082, 0.8211, 0.7083], ["Mg", 0.0232, 0.3482, 0.9381], ["O", 0.7474, 0.9756, 0.8551], ["O", 0.0135, 0.1434, 0.7473], ["Ta", 0.111, 0.0406, 0.8418], ["Mg", 0.6453, 0.1816, 0.9388], ["O", 0.236, 0.4729, 0.909], ["Ta", 0.8031, 0.5182, 0.7842], ["O", 0.0043, 0.1689, 0.9174], ["Ta", 0.3131, 0.6405, 0.8361], ["O", 0.7033, 0.5034, 0.6994], ["O", 0.1508, 0.9875, 0.9163], ["Ta", 0.362, 0.0976, 0.7192], ["O", 0.7066, 0.9411, 0.7924], ["O", 0.5307, 0.183, 0.6957], ["O", 0.7367, 0.1154, 0.7479], ["O", 0.9779, 0.367, 0.7583], ["Mg", 0.0235, 0.8328, 0.6704], ["O", 0.3155, 0.8588, 0.9134], ["O", 0.671, 0.0212, 0.9145], ["O", 0.2263, 0.9366, 0.7022], ["Ta", 0.8975, 0.5173, 0.893], ["Mg", 0.9945, 0.8253, 0.9402], ["O", 0.6804, 0.6872, 0.8607], ["Mg", 0.5799, 0.9332, 0.7285], ["O", 0.6023, 0.6012, 0.752], ["O", 0.6602, 0.3416, 0.9604], ["O", 0.9925, 0.4853, 0.6479], ["O", 0.5178, 0.4906, 0.9104], ["O", 0.1809, 0.3222, 0.9586], ["Mg", 0.4932, 0.8682, 0.9362], ["O", 0.5185, 0.727, 0.9142], ["O", 0.3499, 0.6891, 0.6476], ["Ta", 0.7347, 0.6553, 0.7228], ["O", 0.9603, 0.3891, 0.8966], ["Mg", 0.3285, 0.0089, 0.9409], ["O", 0.8094, 0.1746, 0.6454], ["O", 0.9658, 0.9603, 0.6518], ["O", 0.8616, 0.6443, 0.6506], ["O", 0.449, 0.7844, 0.758], ["Ta", 0.4908, 0.3199, 0.8928], ["Mg", 0.3318, 0.8574, 0.669], ["Ta", 0.8167, 0.0145, 0.9342], ["O", 0.8291, 0.6726, 0.9586], ["O", 0.7275, 0.0389, 0.6953], ["Mg", 0.6622, 0.1559, 0.7836], ["O", 0.1534, 0.4637, 0.8413], ["Mg", 0.4142, 0.1497, 0.8245], ["O", 0.9519, 0.523, 0.8009], ["Ta", 0.8802, 0.5056, 0.6749], ["O", 0.7348, 0.5955, 0.8113], ["O", 0.8379, 0.1851, 0.958], ["Ta", 0.1666, 0.208, 0.7732], ["Ta", 0.8343, 0.049, 0.8174], ["O", 0.8045, 0.8749, 0.9077], ["O", 0.4512, 0.0189, 0.7419], ["O", 0.8101, 0.2069, 0.8146], ["Ta", 0.1649, 0.1557, 0.9335], ["O", 0.7077, 0.4324, 0.9045], ["O", 0.35, 0.5274, 0.6981], ["Ta", 0.6822, 0.156, 0.6733], ["O", 0.338, 0.25, 0.693], ["O", 0.0345, 0.6967, 0.9091], ["Mg", 0.0534, 0.7782, 0.7302], ["O", 0.6433, 0.8119, 0.6493], ["O", 0.495, 0.5165, 0.9626], ["Mg", 0.6635, 0.5078, 0.9437], ["O", 0.2356, 0.1329, 0.8087], ["O", 0.9894, 0.0042, 0.9588], ["O", 0.0335, 0.8598, 0.8639], ["O", 0.2955, 0.1521, 0.9613], ["O", 0.1635, 0.8383, 0.9616], ["O", 0.4965, 0.3319, 0.8515], ["Mg", 0.9993, 0.373, 0.804], ["O", 0.9373, 0.9319, 0.8223], ["O", 0.491, 0.171, 0.9108], ["O", 0.0683, 0.2827, 0.7013]]}, "structure_after_r2scan": {"lattice_angstrom": [[9.567, 5.524, 0.0], [-9.567, 5.524, 0.0], [0.0, 0.0, 46.067]], "sites_fractional": [["Ga", 0.0009, 0.497, 0.6083], ["Ga", 0.1646, 0.8302, 0.609], ["Ga", 0.9921, 0.9902, 0.613], ["Ga", 0.1683, 0.3322, 0.6073], ["Ga", 0.3331, 0.6671, 0.6078], ["Ga", 0.3311, 0.1626, 0.6023], ["Ga", 0.4989, 0.5018, 0.6132], ["Ga", 0.6644, 0.8305, 0.6095], ["Ga", 0.5045, 0.0018, 0.6093], ["Ga", 0.6713, 0.3327, 0.6103], ["Ga", 0.8358, 0.6621, 0.611], ["Ga", 0.8334, 0.1665, 0.6069], ["N", 0.1658, 0.6643, 0.5947], ["N", 0.3356, 0.9981, 0.5947], ["N", 0.1612, 0.1587, 0.5957], ["N", 0.3361, 0.5003, 0.5952], ["N", 0.501, 0.8349, 0.5947], ["N", 0.5005, 0.3338, 0.5974], ["N", 0.6676, 0.6627, 0.5968], ["N", 0.8322, 0.9973, 0.5957], ["N", 0.6659, 0.1679, 0.5942], ["N", 0.8332, 0.4969, 0.5949], ["N", 0.9977, 0.8303, 0.5955], ["N", 0.0023, 0.3315, 0.5944], ["Ga", 0.1664, 0.6663, 0.5527], ["Ga", 0.3338, 0.9979, 0.5521], ["Ga", 0.1634, 0.1645, 0.5525], ["Ga", 0.3348, 0.5008, 0.553], ["Ga", 0.5008, 0.8339, 0.5527], ["Ga", 0.5024, 0.336, 0.5531], ["Ga", 0.6673, 0.666, 0.554], ["Ga", 0.8333, 0.9989, 0.5533], ["Ga", 0.6661, 0.167, 0.5525], ["Ga", 0.8335, 0.5003, 0.553], ["Ga", 0.999, 0.8328, 0.5535], ["Ga", 0.0001, 0.3336, 0.5523], ["N", 0.0, 0.5, 0.5388], ["N", 0.1667, 0.8333, 0.5388], ["N", 0.0, 0.0, 0.5388], ["N", 0.1667, 0.3333, 0.5388], ["N", 0.3333, 0.6667, 0.5388], ["N", 0.3333, 0.1667, 0.5388], ["N", 0.5, 0.5, 0.5388], ["N", 0.6667, 0.8333, 0.5388], ["N", 0.5, 0.0, 0.5388], ["N", 0.6667, 0.3333, 0.5388], ["N", 0.8333, 0.6667, 0.5388], ["N", 0.8333, 0.1667, 0.5388], ["Ga", 0.0, 0.5, 0.4963], ["Ga", 0.1667, 0.8333, 0.4963], ["Ga", 0.0, 0.0, 0.4963], ["Ga", 0.1667, 0.3333, 0.4963], ["Ga", 0.3333, 0.6667, 0.4963], ["Ga", 0.3333, 0.1667, 0.4963], ["Ga", 0.5, 0.5, 0.4963], ["Ga", 0.6667, 0.8333, 0.4963], ["Ga", 0.5, 0.0, 0.4963], ["Ga", 0.6667, 0.3333, 0.4963], ["Ga", 0.8333, 0.6667, 0.4963], ["Ga", 0.8333, 0.1667, 0.4963], ["N", 0.1667, 0.6667, 0.4824], ["N", 0.3333, 1.0, 0.4824], ["N", 0.1667, 0.1667, 0.4824], ["N", 0.3333, 0.5, 0.4824], ["N", 0.5, 0.8333, 0.4824], ["N", 0.5, 0.3333, 0.4824], ["N", 0.6667, 0.6667, 0.4824], ["N", 0.8333, 1.0, 0.4824], ["N", 0.6667, 0.1667, 0.4824], ["N", 0.8333, 0.5, 0.4824], ["N", 0.0, 0.8333, 0.4824], ["N", 1.0, 0.3333, 0.4824], ["Ga", 0.1667, 0.6667, 0.4399], ["Ga", 0.3333, 1.0, 0.4399], ["Ga", 0.1667, 0.1667, 0.4399], ["Ga", 0.3333, 0.5, 0.4399], ["Ga", 0.5, 0.8333, 0.4399], ["Ga", 0.5, 0.3333, 0.4399], ["Ga", 0.6667, 0.6667, 0.4399], ["Ga", 0.8333, 1.0, 0.4399], ["Ga", 0.6667, 0.1667, 0.4399], ["Ga", 0.8333, 0.5, 0.4399], ["Ga", 0.0, 0.8333, 0.4399], ["Ga", 1.0, 0.3333, 0.4399], ["N", 0.0, 0.5, 0.426], ["N", 0.1667, 0.8333, 0.426], ["N", 0.0, 0.0, 0.426], ["N", 0.1667, 0.3333, 0.426], ["N", 0.3333, 0.6667, 0.426], ["N", 0.3333, 0.1667, 0.426], ["N", 0.5, 0.5, 0.426], ["N", 0.6667, 0.8333, 0.426], ["N", 0.5, 0.0, 0.426], ["N", 0.6667, 0.3333, 0.426], ["N", 0.8333, 0.6667, 0.426], ["N", 0.8333, 0.1667, 0.426], ["Ga", 0.0, 0.5, 0.3835], ["Ga", 0.1667, 0.8333, 0.3835], ["Ga", 0.0, 0.0, 0.3835], ["Ga", 0.1667, 0.3333, 0.3835], ["Ga", 0.3333, 0.6667, 0.3835], ["Ga", 0.3333, 0.1667, 0.3835], ["Ga", 0.5, 0.5, 0.3835], ["Ga", 0.6667, 0.8333, 0.3835], ["Ga", 0.5, 0.0, 0.3835], ["Ga", 0.6667, 0.3333, 0.3835], ["Ga", 0.8333, 0.6667, 0.3835], ["Ga", 0.8333, 0.1667, 0.3835], ["N", 0.1667, 0.6667, 0.3697], ["N", 0.3333, 1.0, 0.3697], ["N", 0.1667, 0.1667, 0.3697], ["N", 0.3333, 0.5, 0.3697], ["N", 0.5, 0.8333, 0.3697], ["N", 0.5, 0.3333, 0.3697], ["N", 0.6667, 0.6667, 0.3697], ["N", 0.8333, 1.0, 0.3697], ["N", 0.6667, 0.1667, 0.3697], ["N", 0.8333, 0.5, 0.3697], ["N", 0.0, 0.8333, 0.3697], ["N", 1.0, 0.3333, 0.3697], ["H", 0.3333, 1.0, 0.3475], ["H", 0.1667, 0.1667, 0.3475], ["H", 0.3333, 0.5, 0.3475], ["H", 0.5, 0.8333, 0.3475], ["H", 0.6667, 0.6667, 0.3475], ["H", 0.6667, 0.1667, 0.3475], ["H", 0.8333, 0.5, 0.3475], ["H", 0.0, 0.8333, 0.3475], ["H", 1.0, 0.3333, 0.3475], ["Ga", 0.0024, 0.5023, 0.9974], ["Ga", 0.1662, 0.8354, 0.0012], ["Ga", 0.9986, 0.0011, 0.0004], ["Ga", 0.1686, 0.3325, 0.9993], ["Ga", 0.3341, 0.6676, 0.9998], ["Ga", 0.3316, 0.1687, 0.001], ["Ga", 0.4985, 0.5024, 0.0023], ["Ga", 0.6691, 0.8381, 0.0009], ["Ga", 0.4998, 0.0034, 0.0003], ["Ga", 0.6672, 0.3357, 0.9994], ["Ga", 0.8335, 0.6675, 0.9984], ["Ga", 0.8341, 0.1711, 0.9996], ["N", 0.1685, 0.6681, 0.0135], ["N", 0.3336, 0.0032, 0.0144], ["N", 0.1645, 0.1666, 0.0144], ["N", 0.3304, 0.5009, 0.0141], ["N", 0.4994, 0.8347, 0.0136], ["N", 0.4989, 0.3348, 0.0142], ["N", 0.6681, 0.6704, 0.0138], ["N", 0.8353, 0.0052, 0.0142], ["N", 0.6677, 0.1689, 0.0138], ["N", 0.8366, 0.5024, 0.0131], ["N", 0.9979, 0.8347, 0.0138], ["N", 0.0026, 0.3357, 0.0129], ["Ga", 0.1665, 0.6661, 0.0559], ["Ga", 0.3335, 0.0004, 0.0565], ["Ga", 0.1661, 0.1667, 0.0565], ["Ga", 0.3322, 0.5, 0.0565], ["Ga", 0.4996, 0.8334, 0.0561], ["Ga", 0.5002, 0.3331, 0.0564], ["Ga", 0.6679, 0.6676, 0.0562], ["Ga", 0.834, 0.0013, 0.0564], ["Ga", 0.6671, 0.1672, 0.0561], ["Ga", 0.8344, 0.5006, 0.0555], ["Ga", 0.9992, 0.8332, 0.0561], ["Ga", 0.0005, 0.3341, 0.0555], ["N", 0.0, 0.5, 0.0703], ["N", 0.1667, 0.8333, 0.0703], ["N", 0.0, 0.0, 0.0703], ["N", 0.1667, 0.3333, 0.0703], ["N", 0.3333, 0.6667, 0.0703], ["N", 0.3333, 0.1667, 0.0703], ["N", 0.5, 0.5, 0.0703], ["N", 0.6667, 0.8333, 0.0703], ["N", 0.5, 0.0, 0.0703], ["N", 0.6667, 0.3333, 0.0703], ["N", 0.8333, 0.6667, 0.0703], ["N", 0.8333, 0.1667, 0.0703], ["Ga", 0.0, 0.5, 0.1128], ["Ga", 0.1667, 0.8333, 0.1128], ["Ga", 0.0, 0.0, 0.1128], ["Ga", 0.1667, 0.3333, 0.1128], ["Ga", 0.3333, 0.6667, 0.1128], ["Ga", 0.3333, 0.1667, 0.1128], ["Ga", 0.5, 0.5, 0.1128], ["Ga", 0.6667, 0.8333, 0.1128], ["Ga", 0.5, 0.0, 0.1128], ["Ga", 0.6667, 0.3333, 0.1128], ["Ga", 0.8333, 0.6667, 0.1128], ["Ga", 0.8333, 0.1667, 0.1128], ["N", 0.1667, 0.6667, 0.1267], ["N", 0.3333, 1.0, 0.1267], ["N", 0.1667, 0.1667, 0.1267], ["N", 0.3333, 0.5, 0.1267], ["N", 0.5, 0.8333, 0.1267], ["N", 0.5, 0.3333, 0.1267], ["N", 0.6667, 0.6667, 0.1267], ["N", 0.8333, 1.0, 0.1267], ["N", 0.6667, 0.1667, 0.1267], ["N", 0.8333, 0.5, 0.1267], ["N", 0.0, 0.8333, 0.1267], ["N", 1.0, 0.3333, 0.1267], ["Ga", 0.1667, 0.6667, 0.1691], ["Ga", 0.3333, 1.0, 0.1691], ["Ga", 0.1667, 0.1667, 0.1691], ["Ga", 0.3333, 0.5, 0.1691], ["Ga", 0.5, 0.8333, 0.1691], ["Ga", 0.5, 0.3333, 0.1691], ["Ga", 0.6667, 0.6667, 0.1691], ["Ga", 0.8333, 1.0, 0.1691], ["Ga", 0.6667, 0.1667, 0.1691], ["Ga", 0.8333, 0.5, 0.1691], ["Ga", 0.0, 0.8333, 0.1691], ["Ga", 1.0, 0.3333, 0.1691], ["N", 0.0, 0.5, 0.183], ["N", 0.1667, 0.8333, 0.183], ["N", 0.0, 0.0, 0.183], ["N", 0.1667, 0.3333, 0.183], ["N", 0.3333, 0.6667, 0.183], ["N", 0.3333, 0.1667, 0.183], ["N", 0.5, 0.5, 0.183], ["N", 0.6667, 0.8333, 0.183], ["N", 0.5, 0.0, 0.183], ["N", 0.6667, 0.3333, 0.183], ["N", 0.8333, 0.6667, 0.183], ["N", 0.8333, 0.1667, 0.183], ["Ga", 0.0, 0.5, 0.2255], ["Ga", 0.1667, 0.8333, 0.2255], ["Ga", 0.0, 0.0, 0.2255], ["Ga", 0.1667, 0.3333, 0.2255], ["Ga", 0.3333, 0.6667, 0.2255], ["Ga", 0.3333, 0.1667, 0.2255], ["Ga", 0.5, 0.5, 0.2255], ["Ga", 0.6667, 0.8333, 0.2255], ["Ga", 0.5, 0.0, 0.2255], ["Ga", 0.6667, 0.3333, 0.2255], ["Ga", 0.8333, 0.6667, 0.2255], ["Ga", 0.8333, 0.1667, 0.2255], ["N", 0.1667, 0.6667, 0.2394], ["N", 0.3333, 1.0, 0.2394], ["N", 0.1667, 0.1667, 0.2394], ["N", 0.3333, 0.5, 0.2394], ["N", 0.5, 0.8333, 0.2394], ["N", 0.5, 0.3333, 0.2394], ["N", 0.6667, 0.6667, 0.2394], ["N", 0.8333, 1.0, 0.2394], ["N", 0.6667, 0.1667, 0.2394], ["N", 0.8333, 0.5, 0.2394], ["N", 0.0, 0.8333, 0.2394], ["N", 1.0, 0.3333, 0.2394], ["H", 0.3333, 1.0, 0.2615], ["H", 0.1667, 0.1667, 0.2615], ["H", 0.3333, 0.5, 0.2615], ["H", 0.5, 0.8333, 0.2615], ["H", 0.6667, 0.6667, 0.2615], ["H", 0.6667, 0.1667, 0.2615], ["H", 0.8333, 0.5, 0.2615], ["H", 0.0, 0.8333, 0.2615], ["H", 1.0, 0.3333, 0.2615], ["O", 0.5131, 0.0203, 0.6496], ["Ta", 0.4829, 0.6882, 0.6749], ["O", 0.2967, 0.2524, 0.9037], ["O", 0.4291, 0.5777, 0.8159], ["O", 0.185, 0.8276, 0.7622], ["O", 0.4696, 0.7475, 0.8614], ["O", 0.2206, 0.7353, 0.8597], ["O", 0.6803, 0.337, 0.6512], ["O", 0.179, 0.8462, 0.6475], ["O", 0.866, 0.6315, 0.7505], ["O", 0.2882, 0.7213, 0.8045], ["O", 0.0832, 0.1625, 0.8612], ["O", 0.0334, 0.1959, 0.8034], ["Mg", 0.0984, 0.3382, 0.8779], ["O", 0.4613, 0.0297, 0.8001], ["Ta", 0.1987, 0.8571, 0.8821], ["O", 0.6683, 0.3264, 0.7817], ["O", 0.1863, 0.3231, 0.6462], ["Mg", 0.8653, 0.7211, 0.8413], ["O", 0.2745, 0.3931, 0.7693], ["O", 0.3463, 0.6694, 0.9576], ["Ta", 0.3971, 0.5503, 0.9315], ["O", 0.8877, 0.5602, 0.8573], ["O", 0.4923, 0.0114, 0.9605], ["Ta", 0.2327, 0.3413, 0.6845], ["Ta", 0.6508, 0.8127, 0.8791], ["Mg", 0.4407, 0.5986, 0.7709], ["O", 0.2856, 0.0292, 0.8581], ["O", 0.4897, 0.5007, 0.6535], ["O", 0.6832, 0.883, 0.9618], ["O", 0.0087, 0.6386, 0.6978], ["Mg", 0.5626, 0.5279, 0.8329], ["Mg", 0.1723, 0.6841, 0.9409], ["O", 0.4501, 0.8153, 0.6954], ["Mg", 0.5375, 0.3621, 0.6759], ["O", 0.0343, 0.5061, 0.9582], ["O", 0.827, 0.3198, 0.6978], ["Ta", 0.9094, 0.2363, 0.7316], ["O", 0.2739, 0.1436, 0.7496], ["Mg", 0.8037, 0.9083, 0.6784], ["O", 0.6438, 0.7383, 0.7014], ["Ta", 0.3573, 0.8701, 0.7752], ["O", 0.9062, 0.8166, 0.7088], ["Mg", 0.0228, 0.3444, 0.9386], ["O", 0.7485, 0.9741, 0.8564], ["O", 0.0136, 0.1458, 0.7476], ["Ta", 0.1103, 0.0372, 0.8419], ["Mg", 0.6427, 0.1778, 0.9386], ["O", 0.2361, 0.4701, 0.909], ["Ta", 0.8032, 0.5111, 0.7848], ["O", 0.0033, 0.1661, 0.9175], ["Ta", 0.3142, 0.6363, 0.8363], ["O", 0.7002, 0.4997, 0.6991], ["O", 0.1492, 0.983, 0.9163], ["Ta", 0.3575, 0.0933, 0.7193], ["O", 0.7062, 0.9568, 0.7939], ["O", 0.5253, 0.1781, 0.6952], ["O", 0.7348, 0.1151, 0.7478], ["O", 0.9742, 0.3696, 0.7584], ["Mg", 0.024, 0.8308, 0.671], ["O", 0.3152, 0.8553, 0.9135], ["O", 0.6711, 0.0197, 0.9149], ["O", 0.2205, 0.9333, 0.7023], ["Ta", 0.8961, 0.5126, 0.8934], ["Mg", 0.9936, 0.821, 0.9403], ["O", 0.6842, 0.6848, 0.8609], ["Mg", 0.5773, 0.9312, 0.7286], ["O", 0.6016, 0.5982, 0.7521], ["O", 0.6583, 0.3379, 0.9603], ["O", 0.9888, 0.4815, 0.6478], ["O", 0.5147, 0.4866, 0.9099], ["O", 0.1795, 0.3182, 0.9587], ["Mg", 0.4941, 0.8651, 0.9365], ["O", 0.5187, 0.7238, 0.9142], ["O", 0.3495, 0.6876, 0.6473], ["Ta", 0.7337, 0.6504, 0.7231], ["O", 0.9583, 0.3844, 0.8969], ["Mg", 0.3267, 0.0045, 0.941], ["O", 0.8068, 0.1715, 0.6455], ["O", 0.9638, 0.9562, 0.6518], ["O", 0.8605, 0.6426, 0.6505], ["O", 0.451, 0.7829, 0.7581], ["Ta", 0.4895, 0.3157, 0.8927], ["Mg", 0.3316, 0.8543, 0.6689], ["Ta", 0.8157, 0.0117, 0.9346], ["O", 0.8279, 0.6685, 0.9586], ["O", 0.723, 0.0348, 0.6953], ["Mg", 0.6671, 0.1468, 0.786], ["O", 0.155, 0.4596, 0.8417], ["Mg", 0.4143, 0.1473, 0.8246], ["O", 0.9556, 0.5249, 0.8016], ["Ta", 0.8771, 0.5029, 0.6747], ["O", 0.736, 0.5918, 0.8113], ["O", 0.8388, 0.1819, 0.9585], ["Ta", 0.1668, 0.2078, 0.7736], ["Ta", 0.8383, 0.053, 0.8194], ["O", 0.8044, 0.8715, 0.9082], ["O", 0.4451, 0.0109, 0.7411], ["O", 0.8175, 0.2125, 0.8177], ["Ta", 0.1634, 0.1513, 0.9334], ["O", 0.7051, 0.429, 0.9043], ["O", 0.3446, 0.5238, 0.6975], ["Ta", 0.6798, 0.153, 0.6735], ["O", 0.3336, 0.2469, 0.6933], ["O", 0.0341, 0.6928, 0.9091], ["Mg", 0.0504, 0.7711, 0.7307], ["O", 0.642, 0.8109, 0.6491], ["O", 0.4942, 0.5126, 0.9625], ["Mg", 0.6618, 0.504, 0.9435], ["O", 0.2356, 0.1321, 0.809], ["O", 0.9881, 0.0002, 0.9588], ["O", 0.034, 0.8548, 0.8633], ["O", 0.2948, 0.1487, 0.9611], ["O", 0.1621, 0.8344, 0.9617], ["O", 0.4965, 0.3289, 0.8515], ["Mg", 0.0032, 0.3756, 0.8052], ["O", 0.9375, 0.9311, 0.8219], ["O", 0.4891, 0.1669, 0.9107], ["O", 0.0613, 0.2799, 0.701]]}, "definitions": "The barrier for holes is the channel's valence edge less the insulator's, and that for electrons is the insulator's conduction edge less the channel's. By our own rule, the glass's valence edge passes over one filled level for every 20 anions, which in oxides usually puts it 0.2 to 0.7 eV under the highest, and with nitrogen can put it further. Its conduction edge passes over up to as many empty levels that are spread over fewer than ten atoms.", "run_times": ["r²SCAN and HSE06 on the channel's crystal (4 atoms): 11 s on 16 vCPUs (Intel Xeon).", "melt, quench and vibrations of the glass with PET-MAD, 6 runs (110 atoms): 1,496 to 3,610 s each on 4 vCPUs (AMD EPYC).", "r²SCAN relaxation of the glass in the DFT code, 6 runs (110 atoms): 138 to 618 s each on 16 vCPUs (AMD EPYC, Intel Xeon).", "levels of the glass in the DFT code, once with HSE06 and twice with dielectric-dependent PBE0, 6 runs (110 atoms): 251 to 332 s each on 16 vCPUs (AMD EPYC).", "melt and quench of the insulator on the channel with PET-MAD, 10 runs (287 atoms): 865 to 2,261 s each on 16 vCPUs (AMD EPYC, Intel Xeon).", "r²SCAN relaxation of the stack in the DFT code, 10 runs (377 atoms): 308 to 998 s each on 16 vCPUs (AMD EPYC, Intel Xeon)."]}